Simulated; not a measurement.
{"material": "YPd2Pb", "space_group": "Fm-3m (225)", "method": "Plane-wave PAW DFT in our DFT code, on a perfect, fully ordered crystal, which may really be disordered, or stable only at another pressure or temperature. The main method, r²SCAN, relaxed it at 0 K within its space group, and searched its primitive cell for a lower electronic or magnetic state. Its Fermi surface is in r²SCAN, PBEsol, LAK (the meta-GGA of Lebeda, Aschebrock and Kümmel), HSE06 and r²SCAN with spin–orbit coupling, all from that structure and any moments, with no further search. Spin–orbit coupling is left out unless it's named. The interpolated bands were cut into sheets at a row of energies, for a thermal mean at 295 K, and Chambers's formula was summed over the electrons' semiclassical orbits on them, without magnetic breakdown. Except in any section on phonons, the scattering isn't calculated. Every state is assumed to have either the same mean free path λ or the same relaxation time, whose size then cancels from the weak-field Hall coefficient.", "definitions": "The Hall tensor R is that of E = (R B) × J, and is negative for electrons. Its mean is a third of its trace. The Hall density is 1/|eR|, from that mean, and counts the carriers only for a single round pocket. ρλ is the resistivity times an equal path, and its mean is that of the mean conductivity. The Hall mobility is the size of the mean R over the mean resistivity, so in an anisotropic metal it mixes directions. It's left out where the anisotropy is extreme, or puts it above the mobility for every choice of axes. The ballistic conductance is per area of the named plane. x lies along a, y in the plane of a and b, and z at right angles to both.", "tests": "Our tests, as shares of a Hall tensor's largest component (or of 0.5e-10 m³/C, if that is more), for assumed scattering: in the main method, finer meshes and sheets moved about 4,000 metals' tensors at 0 K by a median 0.3%, about one in 100 by over 10%, and the worst by 56%. Our own sum over the triangles stands in for the orbits where the usual sheets failed, where ρλ differs over tenfold between directions, or where the tensors at 0 and 295 K lie very far apart. In PBEsol, VASP with BoltzTraP2 repeated 131 cells of up to 8 atoms within a median 2.5% for equal paths and 5% for equal times, though a tenth were over about 20% off, and the worst 73%. The finer settings moved the mean transverse magnetoresistance at 100 T nm by a median 0.3% of itself and up to 20%, where it's over 0.001%. HSE06's k-mesh is twice as coarse as the others', and neither it nor the phonons' meshes were tested.", "lab_check": "Our Hall coefficients missed their lab check, which was fixed beforehand for equal paths. In 15 nonmagnetic compounds at room temperature, two of them silicides and none an aluminide, the main method's differed from the measured ones by a median 59%, with one sign wrong, and 5 of 14 elements' signs were wrong too. For equal times the compounds' differed by 57%, with no sign wrong. With the phonons' own scattering they differed by 39%, with no sign wrong, in the 14 that gave a value. Most of the measurements are of films or were read off figures, and three doubtful ones were left out. Other studies of three of our worst misses, which we looked for only afterwards, differ from those used by up to tenfold and lie nearer to ours, so these figures may overstate our errors up to twofold.", "series": ["Crystals in Fm-3m with 2 Pd, 1 Y and 1 X in the primitive cell: Hall coefficients"], "doubts": ["Some of these results are doubtful; see the notes after them."], "with_the_phonons'_scattering": {"method": "The linearised Boltzmann equation was solved at 295 K, at each functional's own 0 K lattice and without spin–orbit coupling, with harmonic phonons and their couplings from density-functional perturbation theory. It leaves out thermal expansion, anharmonicity, defects and all other scattering. The mean free path is ρλ over the resistivity, averaged over three axes.", "no_result": {"r²SCAN": "Its harmonic phonons have imaginary modes, of up to 2.6i meV, beside which the scattering has no converged value.", "PBEsol": "Its harmonic phonons have imaginary modes, of up to 2.6i meV, beside which the scattering has no converged value.", "RPBE": "Its harmonic phonons have imaginary modes, of up to 1.5i meV, beside which the scattering has no converged value."}}, "Hall_coefficient_at_295_K_for_assumed_scattering_1e-10_m3_C": {"r²SCAN": {"equal_mean_free_paths": 2.71, "equal_relaxation_times": 2.94}, "PBEsol": {"equal_mean_free_paths": 2.48, "equal_relaxation_times": 3.11}, "LAK": {"equal_mean_free_paths": 2.9, "equal_relaxation_times": 2.87}, "HSE06": {"equal_mean_free_paths": 2.89, "equal_relaxation_times": 2.74}, "r²SCAN with spin–orbit coupling": {"equal_mean_free_paths": 3.22, "equal_relaxation_times": 3.21}}, "its_mean_for_equal_paths": {"sign": "All 5 methods with a value have it positive, though they share that assumption.", "range_across_methods_1e-10_m3_C": 0.74, "as_percent_of_their_mean_size": 26.0}, "from_that_mean": {"r²SCAN": {"sign": "as of holes", "Hall_density_1e22_per_cm3": 2.3, "Hall_density_per_atom": 0.461, "Hall_mobility_for_each_nm_of_path_cm2_V_s": 2.05}, "PBEsol": {"sign": "as of holes", "Hall_density_1e22_per_cm3": 2.51, "Hall_density_per_atom": 0.503, "Hall_mobility_for_each_nm_of_path_cm2_V_s": 1.9}, "LAK": {"sign": "as of holes", "Hall_density_1e22_per_cm3": 2.15, "Hall_density_per_atom": 0.431, "Hall_mobility_for_each_nm_of_path_cm2_V_s": 2.16}, "HSE06": {"sign": "as of holes", "Hall_density_1e22_per_cm3": 2.16, "Hall_density_per_atom": 0.433, "Hall_mobility_for_each_nm_of_path_cm2_V_s": 2.15}, "r²SCAN with spin–orbit coupling": {"sign": "as of holes", "Hall_density_1e22_per_cm3": 1.94, "Hall_density_per_atom": 0.388, "Hall_mobility_for_each_nm_of_path_cm2_V_s": 2.21}}, "by_band_in_r²SCAN_for_equal_paths": {"about": "The bands near the Fermi level, upwards in energy, but for those with next to no part. Two that a screw axis sticks together on a face of the zone count as one.", "bands": [{"percent_of_the_conductivity": 2.7, "part_of_the_mean_Hall_coefficient_1e-10_m3_C": 0.381}, {"percent_of_the_conductivity": 30.5, "part_of_the_mean_Hall_coefficient_1e-10_m3_C": 2.47}, {"percent_of_the_conductivity": 66.7, "part_of_the_mean_Hall_coefficient_1e-10_m3_C": -0.114}, {"percent_of_the_conductivity": 0.1, "part_of_the_mean_Hall_coefficient_1e-10_m3_C": -0.024}]}, "magnetoresistance": {"about": "The rise of the resistivity in a field, in % and to no finer than 0.001, for equal paths. It depends only on the field times the path. A mean is over fields and currents along x, y and z. These values have no lab check.", "transverse_mean": {"r²SCAN": {"100 T nm": 2.0, "1000 T nm": 46.0}, "PBEsol": {"100 T nm": 2.1, "1000 T nm": 49.0}, "LAK": {"100 T nm": 1.7, "1000 T nm": 42.0}, "HSE06": {"100 T nm": 1.7, "1000 T nm": 42.0}, "r²SCAN with spin–orbit coupling": {"100 T nm": 1.4, "1000 T nm": 43.0}}, "longitudinal_mean": {"r²SCAN": {"100 T nm": 1.5, "1000 T nm": 32.0}, "PBEsol": {"100 T nm": 1.7, "1000 T nm": 33.0}, "LAK": {"100 T nm": 1.4, "1000 T nm": 29.0}, "HSE06": {"100 T nm": 1.3, "1000 T nm": 29.0}, "r²SCAN with spin–orbit coupling": {"100 T nm": 1.2, "1000 T nm": 28.0}}}, "Fermi_surface": {"r²SCAN": {"rho_lambda_1e-16_ohm_m2": 13.2, "mean_speed_1e5_m_s": 6.92, "ballistic_conductance_1e15_S_m2": {"(001)": 0.564, "(110)": 0.56, "(111)": 0.572}}, "PBEsol": {"rho_lambda_1e-16_ohm_m2": 13.1, "mean_speed_1e5_m_s": 6.56, "ballistic_conductance_1e15_S_m2": {"(001)": 0.57, "(110)": 0.567, "(111)": 0.58}}, "LAK": {"rho_lambda_1e-16_ohm_m2": 13.4, "mean_speed_1e5_m_s": 6.65, "ballistic_conductance_1e15_S_m2": {"(001)": 0.557, "(110)": 0.552, "(111)": 0.565}}, "HSE06": {"rho_lambda_1e-16_ohm_m2": 13.4, "mean_speed_1e5_m_s": 7.8, "ballistic_conductance_1e15_S_m2": {"(001)": 0.554, "(110)": 0.553, "(111)": 0.564}}, "r²SCAN with spin–orbit coupling": {"rho_lambda_1e-16_ohm_m2": 14.6, "mean_speed_1e5_m_s": 6.31, "ballistic_conductance_1e15_S_m2": {"(001)": 0.507, "(110)": 0.51, "(111)": 0.519}}}, "at_0_K": {"Hall_coefficient_1e-10_m3_C": {"r²SCAN": {"equal_mean_free_paths": 2.72, "equal_relaxation_times": 2.95}}, "largest_change_of_a_component_with_finer_meshes_and_sheets_in_r²SCAN": {"equal_mean_free_paths": {"1e-10_m3_C": 0.003, "percent_of_the_largest_component": 0.1}, "equal_relaxation_times": {"1e-10_m3_C": 0.006, "percent_of_the_largest_component": 0.2}}}, "copper_calculated_likewise": {"Hall_coefficient_at_295_K_1e-10_m3_C": {"with_the_phonons'_scattering": {"r²SCAN": -0.399, "PBEsol": -0.389, "RPBE": -0.477}, "equal_mean_free_paths": {"r²SCAN": -0.357, "PBEsol": -0.358, "LAK": -0.35, "HSE06": -0.375}, "equal_relaxation_times": {"r²SCAN": -0.452, "PBEsol": -0.453, "LAK": -0.444, "HSE06": -0.472}}, "transverse_magnetoresistance_at_100_T_nm_percent": {"r²SCAN": 0.027, "PBEsol": 0.027, "LAK": 0.027, "HSE06": 0.028}}, "structure_in_r²SCAN": {"conventional_cell": {"lengths_A": [6.8428, 6.8428, 6.8428], "angles_deg": [90.0, 90.0, 90.0]}, "primitive_vectors_A": [[0.0, 3.4214, 3.4214], [3.4214, 0.0, 3.4214], [3.4214, 3.4214, 0.0]], "fractional_sites": [["Y", 0.0, 0.0, 0.0], ["Pd", 0.25, 0.25, 0.25], ["Pd", 0.75, 0.75, 0.75], ["Pb", 0.5, 0.5, 0.5]]}, "notes_on_the_results": {"doubts": ["Its lattice has imaginary harmonic phonons at 295 K in r²SCAN, PBEsol and RPBE, of up to 2.6i meV. Whether the real crystal keeps this structure wasn't calculated. In r²SCAN and PBEsol the program warned that its phonons hadn't converged with their meshes."]}, "run_times": ["r²SCAN relaxation of the crystal, with a search for lower electronic states, in our DFT code (4 atoms): 23 s on 32 vCPUs (Intel Xeon).", "r²SCAN Fermi sheets at 295 K, with their orbits in a magnetic field, in our DFT code (4 atoms): 708 s on 16 vCPUs (AMD EPYC 9755).", "r²SCAN Fermi sheets at 0 K, with their orbits in a magnetic field, in our DFT code, 2 runs (4 atoms): 29 to 97 s each on 16 vCPUs (Intel Xeon).", "PBEsol Fermi sheets at 295 K, with their orbits in a magnetic field, in our DFT code (4 atoms): 107 s on 16 vCPUs (Intel Xeon).", "LAK Fermi sheets at 295 K, with their orbits in a magnetic field, in our DFT code (4 atoms): 105 s on 16 vCPUs (AMD EPYC).", "HSE06 Fermi sheets at 295 K, with their orbits in a magnetic field, in our DFT code (4 atoms): 164 s on 16 vCPUs (Intel Xeon).", "r²SCAN with spin–orbit coupling Fermi sheets at 295 K, with their orbits in a magnetic field, in our DFT code (4 atoms): 139 s on 16 vCPUs (Intel Xeon).", "r²SCAN phonons and their Hall coefficient, in our DFT code (4 atoms): 599 s on 32 vCPUs (AMD EPYC).", "PBEsol relaxation of the crystal, with a search for lower electronic states, in our DFT code (4 atoms): 17 s on 32 vCPUs (AMD EPYC).", "PBEsol phonons and their Hall coefficient, in our DFT code (4 atoms): 248 s on 32 vCPUs (AMD EPYC).", "RPBE relaxation of the crystal, with a search for lower electronic states, in our DFT code (4 atoms): 16 s on 32 vCPUs (AMD EPYC).", "RPBE phonons and their Hall coefficient, in our DFT code (4 atoms): 518 s on 32 vCPUs (AMD EPYC)."]}